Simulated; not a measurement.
{"formula": "CoPt2Cu", "space_group": "I4/mmm", "property": "band gap", "method": {"name": "HSE06, without phonons or spin–orbit coupling", "program": "dft", "known_error": "In our tests HSE06 closed several narrow gaps, of up to 0.3 eV, and an optical one of 0.75 eV. A zero can also be false where the real crystal has a lower symmetry."}, "notes": ["The remaining notes are on the crystal's structure and ground state.", "r²SCAN puts the magnetic metals Cr, Fe and Co too low in energy beside many of their compounds, so one that has been made can seem unstable, most of all where that element is among its competing phases.", "r²SCAN can give a metal moments that are too large, or that the real one lacks, and can choose the wrong order."], "structure": {"cell": {"a": 3.857, "c": 7.257}, "sites": [["Co", "2a", 0, 0, 0], ["Pt", "4d", 0, 0.5, 0.25], ["Cu", "2b", 0, 0, 0.5]], "relaxed_in": "r²SCAN", "starting_structure": "a calculated one from the Alexandria database"}, "values": {"band_gap_eV": 0.0}, "ground_state": {"method": "r²SCAN", "program": "dft", "energy_above_hull_meV_per_atom": 26, "band_gap_eV": 0.0, "band_gap_with_spin_orbit_eV": 0.0, "magnetic_order": "antiferromagnetic"}, "notes_on_the_results": {"notes": ["The remaining notes are on the crystal's structure and ground state.", "The crystal lies 26 meV per atom above another structure of this formula, one from Alexandria in space group P4/mmm."]}, "run_times": {"this_property": ["HSE06 single point with band energies (8 atoms, 128 k-points, bands at 3 k-points, spin-polarised): 54 s on 16 vCPUs (Intel Xeon).", "HSE06 single point (8 atoms, 128 k-points, spin-polarised): 19 s on 16 vCPUs (AMD EPYC).", "Together these used 19 vCPU-minutes."]}}